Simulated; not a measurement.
{"formula": "Bi2MgO4", "space_group": "C2/m", "property": "lattice thermal conductivity", "of": {"temperature_K": 600}, "method": {"name": "the phonons' Boltzmann equation with three-phonon, four-phonon and isotope scattering, and wave-like tunnelling between branches, on forces from r²SCAN", "program": "The DFT code, phono3py 4.13 and FourPhonon 1.3, with our own scripts for the force constants", "known_error": "In our tests near 300 K, some in PBEsol, crystals that were too anharmonic for this method or had imaginary modes came out at 0.3 to 4 times the measured value."}, "notes": ["The crystal is taken as perfectly ordered, and any mixing of its elements on one kind of site, as in a solid solution, would usually lower the conductivity, and greatly if their masses differ widely.", "Wavevectors q are in the reciprocal axes of the conventional cell.", "The vibrations are calculated without spin–orbit coupling, which can shift them with such heavy atoms."], "caution": "Some of these results are doubtful; see the notes after them.", "structure": {"cell": {"a": 10.306, "b": 3.365, "c": 6.701, "beta": 115.17}, "sites": [["Bi", "4i", 0.2051, 0, 0.2265], ["Mg", "2c", 0, 0, 0.5], ["O", "4i", 0.1679, 0, 0.8056], ["O", "4i", 0.3779, 0, 0.5502]], "relaxed_in": "r²SCAN", "starting_structure": "a calculated one from the Materials Project"}, "values": {"conductivity_W_per_m_K": null}, "ground_state": {"method": "r²SCAN", "program": "dft", "energy_above_hull_meV_per_atom": 49, "magnetic_order": "none"}, "notes_on_the_results": {"notes": ["The conductivity isn't settled, since at 600 K the calculated widths of its phonons are on average 10.6% of their frequencies, and we trust this perturbation theory only up to 8%. The fitted force constants give no imaginary phonon.", "The solution itself came to 2.07 W/(m K), as a mean over directions. That and the figures below may be far off, and count as no values. In our tests, crystals that were too anharmonic mostly came out at 0.4 to 0.9 times their measured conductivities, but CuI at 4 times. The force constants were fitted to the forces in 206 randomly displaced supercells, with Born charges found by perturbation theory with r²SCAN.", "By direction, the solution came to 1.58 W/(m K) along a, 3.08 along b and 1.55 along c.", "The heat capacity is 2.62 MJ/(m³ K). In displacements as large as classical thermal motion's, the cubic forces are 22% of the harmonic ones. The strongest bonds set that figure, which says little of a loosely held atom. Over all the modes, most of which carry little heat, the phonons' widths are on average 10.6% of their frequencies. Four-phonon collisions make 19% of the scattering of those that carry the heat.", "Half of the heat is carried by phonons below 54 cm⁻¹, and nine tenths below 279, in a spectrum that reaches 615. Half is carried by free paths of over 5.9 nm, in modes that hold 2.2% of the heat capacity. Half is carried by phonons that are faster than 2.4 km/s, and half by those that live longer than 2.7 ps. These medians follow whichever modes still carry the heat, so more scattering can raise them.", "By frequency, in steps of 50 cm⁻¹ from zero, the shares of the heat are 46, 31, 7, 3, 2, 2, 2, 2 and 2%, with 4% above 450. By branch, counted from the lowest at each wavevector, the first 6 carry 13, 31, 24, 8, 5 and 3%, and the other 15 together 16%.", "These are the 8 modes with the largest shares of the heat on this mesh of 1,710 wavevectors, each with its number of equivalent wavevectors, its frequency, speed and lifetime, and their joint share: branch 3 at q = (0, 1/19, 0), ×2, 24 cm⁻¹, 4.6 km/s, 24 ps, 2.2%; branch 2 at q = (0, 0, 1/9), ×2, 13 cm⁻¹, 2.5 km/s, 66 ps, 2.1%; branch 2 at q = (1/5, 1/19, 0), ×4, 23 cm⁻¹, 2.6 km/s, 33 ps, 2.0%; branch 3 at q = (1/5, 0, 0), ×2, 25 cm⁻¹, 3.4 km/s, 29 ps, 2.0%; branch 2 at q = (1/5, 1/19, −1/9), ×4, 24 cm⁻¹, 2.9 km/s, 23 ps, 1.9%; branch 3 at q = (0, 1/19, 1/9), ×4, 31 cm⁻¹, 4.0 km/s, 9.8 ps, 1.4%; branch 2 at q = (1/5, 0, 0), ×2, 14 cm⁻¹, 2.1 km/s, 46 ps, 1.2%; branch 2 at q = (1/5, 0, −1/9), ×2, 16 cm⁻¹, 2.5 km/s, 31 ps, 1.1%. The modes nearest Γ also stand for the longer waves that the mesh misses, so their shares, and those of the lowest frequencies, depend on the mesh. The four-phonon rates are sampled at random, so the lifetime and share of a mode that is scattered mostly that way can be far off.", "It would be 20% higher without four-phonon scattering, the same with one isotope of each element, and the same by relaxation times, which treat every collision as resisting the flow. Tunnelling between modes gives 23% of it, or 0.49 W/(m K), which is left out of the shares of the heat above. Our own correction for the longest sound waves, which phono3py's mesh samples poorly, gives 7% of the conductivity. In grains of 100 nm, whose walls scatter every phonon, it is 1.83 W/(m K), or 88% as much. Of the heat in those grains, tunnelling aside, half is carried below 61 cm⁻¹ and nine tenths below 315, and the lowest three branches carry 64%. With the bulk crystal's tunnelling, the conductivity within such a grain is 1.34 W/(m K) along a, 2.80 along b and 1.38 along c. Tunnelling isn't calculated again for the mean values without four-phonon scattering, with one isotope of each element and in grains, but is held at 0.49 W/(m K).", "By the fitted force constants, the lowest optical mode at Γ is 60 cm⁻¹, moving the atoms mostly along b, with 97% of its kinetic energy on Bi; and the lowest mode of the waves that double the cell, at q = (1, 0, 1/2), is 30 cm⁻¹, moving the atoms mostly along b, with 91% of its kinetic energy on Bi. Under 40 cm⁻¹ the fit can be off by tens of cm⁻¹, and can hide a weak instability.", "At 600 K its phonons are strongly damped. Heat then also shifts their frequencies, which is left out, and can change the value by a third or more.", "A separate calculation of its harmonic spectrum, by frozen waves, found no imaginary mode at its own wavevectors.", "The remaining notes are on the crystal's structure and ground state.", "The crystal's relaxation began in space group C2/m with 14 atoms in the primitive cell, and ended within 0.03 Å of a smaller cell in that group.", "Another structure of this formula, one built by analogy with a form of MgSb₂O₄, in space group P4_2/mbc, lies 39 meV per atom below the crystal.", "Without spin–orbit coupling, a wide gap in r²SCAN of an oxide of Bi is typically within about 10% of the measured edge of absorption."]}, "run_times": {"this_property": ["Drawing of randomly displaced supercells: 2 s on 4 vCPUs (AMD EPYC).", "r²SCAN single point, 208 runs: from 7 s (21 atoms, 2×2×2 k-mesh) to 28 s (35 atoms, 12 k-points) on 4 vCPUs (AMD EPYC), summing to 46 min.", "r²SCAN single point, 2 runs (35 atoms, 18 k-points): 13 to 14 s each on 16 vCPUs (AMD EPYC).", "r²SCAN DFPT permittivity and Born charges with their ground state (7 atoms, 108 k-points, further k-points of its own for the field's response): 9 s on 16 vCPUs (AMD EPYC).", "phono3py and FourPhonon, phonon Boltzmann transport with three-phonon scattering and randomly sampled four-phonon processes, after a fit of force constants to given forces (7 atoms, 1,710 three-phonon q-points): 6.0 min on 16 vCPUs (AMD EPYC).", "Together these used 4.8 vCPU-hours."]}}